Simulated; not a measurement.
{"formula": "Ga3AlN4", "space_group": "Cm", "property": "orbital make-up of the electronic states", "method": {"name": "r²SCAN, with Löwdin's projections of the states", "program": "our DFT code", "known_error": "In our tests on 61 crystals, our DFT code and VASP agreed within 0.05 eV on a centre and 1 point on a share nine times in ten, but another choice of orbitals often changes a share by 10 to 60% of itself, and typically moves a centre by 0.1 eV, or by 0.3 for an early metal's d and 0.7 for a metal's p."}, "notes": ["Our DFT code projects the states on free atoms' orbitals, made orthogonal by Löwdin's method, and our own script averages over energy, so counts and shares are approximate.", "A shell's centre is the mean energy of the middle 80% of its filled states, over all its element's atoms, and its marks are the means around their 10% and 90% points. Its count includes its share of the bonds, so a formally empty shell has one too.", "What a shell has below the lowest energy that is counted, as in the 2s bands of N, O and F, is left out, so its count can be short.", "Energies are from the valence-band top, and states are counted down to −12 eV, or −17 for Ga 4s. A shell may have gaps between its marks, so its centre is a mean and needn't be a level. Weight in a distant band can pull a mark far out, and the centre too.", "The shares of the highest filled and the lowest empty state are means over any states that are degenerate with them. Those within 0.3 eV can differ, since a flatter band nearby can outweigh that state.", "The remaining notes are on the crystal's structure and ground state.", "The gap in r²SCAN is typically 20 to 30% too narrow, by our tests."], "caution": "Some of these results are doubtful; see the notes after them.", "structure": {"cell": {"a": 11.647, "b": 3.164, "c": 5.477, "beta": 118.05}, "sites": [["Ga", "2a", 0, 0, 0], ["Ga", "2a", 0.2487, 0, 0.5817], ["Ga", "2a", 0.498, 0, 0.4964], ["Al", "2a", 0.7482, 0, 0.0808], ["N", "2a", 0.1908, 0, 0.1837], ["N", "2a", 0.4379, 0, 0.7712], ["N", "2a", 0.6879, 0, 0.6937], ["N", "2a", 0.9332, 0, 0.2651]], "relaxed_in": "r²SCAN", "starting_structure": "an ordered model of a disordered alloy, made by putting other elements into a structure from the Materials Project or the Crystallography Open Database and relaxing it with the learned potential PET-OMat"}, "values": {"filled_shells": {"Ga 4s": {"electrons_per_atom": 0.7, "centre_eV": -7.17, "lower_mark_eV": -15.7, "upper_mark_eV": -3.2}, "Ga 4p": {"electrons_per_atom": 1.0, "centre_eV": -3.25, "lower_mark_eV": -7.1, "upper_mark_eV": -1.2}, "Al 3p": {"electrons_per_atom": 0.8, "centre_eV": -3.29, "lower_mark_eV": -6.0, "upper_mark_eV": -1.4}, "N 2p": {"electrons_per_atom": 4.3, "centre_eV": -2.7, "lower_mark_eV": -5.7, "upper_mark_eV": -0.8}}, "shares_within_0.3_eV_of_the_valence_band_top_percent": {"N 2p": 92, "Ga 4p": 3, "the rest": 4}, "shares_within_0.3_eV_of_the_conduction_band_bottom_percent": {"Ga 4s": 39, "N 2p": 6, "Ga 4p": 3, "Al 3p": 1, "the rest": 51}, "shares_of_the_highest_filled_state_percent": {"N 2p": 94, "Ga 4p": 1, "the rest": 4}, "shares_of_the_lowest_empty_state_percent": {"Ga 4s": 44, "N 2p": 1, "the rest": 55}}, "ground_state": {"method": "r²SCAN", "program": "our DFT code", "energy_above_hull_meV_per_atom": 4, "magnetic_order": "none"}, "notes_on_the_results": {"notes": ["The rest of the states lies in shells that aren't named, such as most elements' outer s, or in no orbital, as between the atoms. At the conduction-band bottom it is so large that the named shells are a poor description."]}, "run_times": {"this_property": ["Our DFT code, r²SCAN single point with density of states (8 atoms, 320 k-points, 3,888-point k-mesh for the density of states): 25 s on 16 vCPUs (AMD EPYC)."]}}